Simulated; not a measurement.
{"formula": "La2IrPt", "space_group": "Amm2", "property": "Mössbauer parameters", "of": {"nucleus": "193Ir"}, "method": {"name": "r²SCAN", "program": "dft", "known_error": "These runs use's own PAW data, which differ from the ground state's."}, "notes": ["Spin–orbit coupling is left out, which can move the gradients at and beside Ir and Pt. In our tests it moved some heavy elements' by next to nothing, and Bi's in Bi₂Se₃ by over half."], "structure": {"cell": {"a": 4.369, "b": 4.022, "c": 11.186}, "sites": [["La", "2a", 0, 0, 0], ["La", "2b", 0.5, 0, 0.2765], ["Ir", "2a", 0, 0, 0.7335], ["Pt", "2b", 0.5, 0, 0.5534]], "relaxed_in": "r²SCAN", "starting_structure": "a calculated one from the Alexandria database"}, "values": {"sites": {"Ir": {"isomer_shift_mm_per_s": 2.29, "quadrupole_splitting_mm_per_s": 1.57, "Vzz_1e21_V_per_m2": 10.2, "asymmetry": 0.01, "Vzz_axis": "along b"}}}, "ground_state": {"method": "r²SCAN", "program": "dft", "energy_above_hull_meV_per_atom": 19, "magnetic_order": "none"}, "notes_on_the_results": {"notes": ["The parameters are for atoms at rest. Velocities are for the γ ray of 73 keV. The splitting has the sign of eQVzz, for the ground level's tabulated quadrupole moment Q of +751 mb (Stone, IAEA, INDC(NDS)-0833, 2021).", "By Löwdin's projections in the DFT code, Ir's d orbitals hold 8.19 electrons, and dxy + dx²−y² − (dxz + dyz)/2 − dz² is −0.05, with z along the axis of Vzz. These counts move charge from anions to cations, so they compare only between sites with like neighbours, and to about 0.03 electron. A positive imbalance makes Vzz more positive, but uneven p orbitals, which aren't counted, often outweigh it.", "The isomer shift is against Ir metal, from the density at the nucleus by a straight line that is fitted to the measured shifts of 7 sites. So few sites make the known error itself unsure, and five of them are complex ions, which we calculated in salts of our own choice.", "The remaining notes are on the crystal's structure and ground state.", "The crystal lies 19 meV per atom above another structure of this formula, one built by analogy with a form of IrPtSn₂, in space group P-3m1."]}, "run_times": {"this_property": ["r²SCAN single point with electric field gradients (4 atoms, 10,200 k-points): 1.9 min on 16 vCPUs (Intel Xeon).", "r²SCAN single point with electric field gradients on a coarser k-mesh as a check (4 atoms, 4,200 k-points): 4.5 min on 4 vCPUs (Intel Xeon).", "r²SCAN single point (4 atoms, 2,112 k-points): 50 s on 4 vCPUs (AMD EPYC).", "Together these used 52 vCPU-minutes."]}}